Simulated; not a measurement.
{"formula": "Ca4Ta2O9", "space_group": "P-3c1", "property": "band gap", "method": {"name": "HSE06, without phonons or spin–orbit coupling, but for the values that name the coupling", "program": "dft"}, "notes": ["The change that spin–orbit coupling makes to the gap is from HSE06 made self-consistent with it."], "caution": "The crystal's structure or ground state is in some doubt; see the notes after the results.", "values": {"band_gap_eV": 6.28, "gap_type": "direct", "valence_top_at": "Γ", "conduction_bottom_at": "Γ", "least_direct_gap_eV": 6.28, "band_gap_with_spin_orbit_eV": 6.24, "least_direct_gap_with_spin_orbit_eV": 6.24}, "structure": {"cell": {"a": 5.624, "c": 14.736}, "sites": [["Ca", "4d", "1/3", "2/3", 0.0245], ["Ca", "4d", "1/3", "2/3", 0.3051], ["Ta", "4c", 0, 0, 0.1464], ["O", "6f", 0.2617, 0, 0.25], ["O", "12g", 0.0403, 0.3233, 0.911]], "relaxed_in": "r²SCAN", "starting_structure": "a calculated one from the Materials Project"}, "ground_state": {"method": "r²SCAN", "program": "dft", "energy_above_hull_meV_per_atom": 16, "band_gap_eV": 5.09, "band_gap_with_spin_orbit_eV": 5.03, "magnetic_order": "none"}, "notes_on_the_results": {"notes": ["The remaining notes are on the crystal's structure and ground state.", "The crystal lies 16 meV per atom above another structure of this formula, one from the Materials Project in space group P2_1/c."], "on_the_method": {"known_error": "In our tests on 35 oxides of early transition metals to which it gave over 4 eV, HSE06's gap was always wider than the measured one, mostly an edge of absorption, by 1.0 eV on average."}}, "run_times": {"this_property": ["HSE06 single point with band energies (30 atoms, 36 k-points, bands at 5 k-points): 49 s on 16 vCPUs (AMD EPYC).", "HSE06 single point (30 atoms, 9 k-points): 11 s on 16 vCPUs (AMD EPYC).", "HSE06+SOC single point (30 atoms, 9 k-points): 51 s on 16 vCPUs (AMD EPYC).", "Together these used 30 vCPU-minutes."]}}